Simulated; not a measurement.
{"formula": "Zr6MoIr5", "space_group": "Cmmm", "property": "electric field gradients and quadrupole couplings", "method": {"name": "r²SCAN", "program": "our DFT code", "known_error": "In our tests on 74 crystals, 83 quadrupole couplings of various elements lay typically 10% from the measured ones, and within 25% four times in five, though small ones can be far off."}, "notes": ["The gradients are for atoms at rest. Vzz is the tensor's principal value of largest size. A coupling is the size of eQVzz/h, for the isotope's tabulated quadrupole moment Q (Stone, IAEA, INDC(NDS)-0833, 2021). A site's number counts its element's sites in the structure's order. The gradients are calculated with harder PAW data than usual, which can change the gradients at elements other than Ir by about a tenth.", "Spin–orbit coupling is left out, which can move the gradients at and beside Ir. In our tests it moved some heavy elements' by next to nothing, and Bi's in Bi₂Se₃ by over half."], "caution": "Some of these results are doubtful; see the notes after them.", "structure": {"cell": {"a": 4.617, "b": 13.853, "c": 6.699}, "sites": [["Zr", "4k", 0, 0, 0.25], ["Zr", "8n", 0, 0.3335, 0.251], ["Mo", "2b", 0.5, 0, 0], ["Ir", "2c", 0.5, 0, 0.5], ["Ir", "4i", 0, 0.1674, 0], ["Ir", "4j", 0, 0.1679, 0.5]], "relaxed_in": "r²SCAN", "starting_structure": "a calculated one from the Alexandria database"}, "values": {"sites": {"Zr1": {"Vzz_1e21_V_per_m2": -0.92, "asymmetry": 0.55, "isotope": "91Zr", "quadrupole_coupling_size_MHz": 3.9, "highest_NQR_line_MHz": 1.11}, "Zr2": {"Vzz_1e21_V_per_m2": -1.2, "asymmetry": 0.5, "isotope": "91Zr", "quadrupole_coupling_size_MHz": 5.1, "highest_NQR_line_MHz": 1.46}, "Mo": {"Vzz_1e21_V_per_m2": null}}}, "ground_state": {"method": "r²SCAN", "program": "our DFT code", "energy_above_hull_meV_per_atom": 43, "magnetic_order": "none"}, "notes_on_the_results": {"notes": ["In 10²¹ V/m², Vzz comes out as +0.94 (asymmetry 0.39) at Mo. That isn't given as a value, since it changes much with the k-points.", "At Ir3, a coarser mesh of k-points changes the gradient by 23%.", "By Löwdin's projections, Ir1's d orbitals hold 8.00 electrons, and dxy + dx²−y² − (dxz + dyz)/2 − dz² is +0.07, with z along the axis of Vzz; Ir2's d orbitals hold 7.98 electrons, and dxy + dx²−y² − (dxz + dyz)/2 − dz² is −0.12, with z along the axis of Vzz; Ir3's d orbitals hold 8.06 electrons, and dxy + dx²−y² − (dxz + dyz)/2 − dz² is −0.02, with z along the axis of Vzz. These counts move charge from anions to cations, so they compare only between sites with like neighbours, and to about 0.03 electron. A positive imbalance makes Vzz more positive, but uneven p orbitals, which aren't counted, often outweigh it.", "The gradient at Ir1, Ir2 and Ir3 is less sure than the known error says. In our repeats of gradients over 0.3 × 10²¹ V/m² that passed our other checks, our DFT code's and VASP's sizes differed by over a quarter at 17 of 48 sites of Ni and 12 of 44 of Ir, against 4% of all others.", "At Zr1 and Zr2, a coarser mesh of k-points may change the gradient by up to a quarter, or by 0.04 × 10²¹ V/m² where it is small."]}, "run_times": {"this_property": ["Our DFT code, r²SCAN single point with electric field gradients, 2 runs (12 atoms, 800 eV cutoff): 43 s (432 k-points) and 70 s (900 k-points) on 16 vCPUs (AMD EPYC).", "Our DFT code, r²SCAN single point (12 atoms, 432 k-points): 15 s on 16 vCPUs (AMD EPYC).", "Together these used 34 vCPU-minutes."]}}